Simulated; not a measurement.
{"formula": "Na2TlAgCl6", "space_group": "R3", "property": "band gap", "method": {"name": "HSE06, without phonons or spin–orbit coupling, but for the values that name the coupling", "program": "dft", "known_error": "In our tests on 80 compounds of Cu or Ag, HSE06 missed the measured gap by 0.35 eV on average, and was usually too narrow."}, "notes": ["The change that spin–orbit coupling makes to the gap is from HSE06 made self-consistent with it.", "In our tests on five halides of Tl or Pb, HSE06's gap with the coupling was 0.4 to 1.0 eV narrower than the measured one."], "values": {"band_gap_eV": 1.99, "gap_type": "direct", "valence_top_at": "Γ", "conduction_bottom_at": "Γ", "least_direct_gap_eV": 1.99, "band_gap_with_spin_orbit_eV": 1.97, "least_direct_gap_with_spin_orbit_eV": 1.97}, "structure": {"cell": {"a": 6.831, "c": 18.25}, "sites": [["Na", "3a", 0, 0, 0], ["Na", "3a", 0, 0, 0.4936], ["Tl", "3a", 0, 0, 0.6922], ["Ag", "3a", 0, 0, 0.1994], ["Cl", "9b", 0.0372, 0.6791, 0.268], ["Cl", "9b", 0.0394, 0.3399, 0.7678]], "relaxed_in": "r²SCAN+rVV10", "starting_structure": "a calculated one from the Alexandria database"}, "ground_state": {"method": "r²SCAN+rVV10", "program": "dft", "energy_above_hull_meV_per_atom": 0, "band_gap_eV": 1.15, "band_gap_with_spin_orbit_eV": 1.13, "magnetic_order": "none"}, "run_times": {"this_property": ["HSE06 single point with band energies, 2 runs (10 atoms, bands at 1 k-point): 9 s (16 k-points) and 26 s (4×4×4 k-mesh) on 16 vCPUs (AMD EPYC).", "HSE06+SOC single point with band energies (10 atoms, 16 k-points, bands at 1 k-point): 44 s on 16 vCPUs (AMD EPYC).", "Together these used 21 vCPU-minutes."]}}